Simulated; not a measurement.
{"formula": "Na4BeAlSi4O12Cl", "space_group": "I-4", "property": "band gap under pressure", "method": {"name": "r²SCAN, from cells of slightly less and more volume with the shape and atoms relaxed, at 0 K", "program": "dft", "known_error": "In our tests of r²SCAN on nine mostly stiff crystals without moments, the gap's dE/d ln V was on average 1.0 eV from the measured one and its dE/dP 7 meV per GPa, though a soft crystal's error per GPa can be many times that."}, "notes": ["The remaining notes are on the crystal's structure and ground state.", "The gap in r²SCAN is typically 20 to 30% too narrow, by our tests."], "caution": "The crystal's structure or ground state is in some doubt; see the notes after the results.", "values": {"gap_slope_with_pressure_meV_per_GPa": 62.1, "gap_slope_with_log_volume_eV": -3.85, "least_direct_gap_slope_with_log_volume_eV": -3.6, "hydrostatic_bulk_modulus_GPa": 61.9}, "measured": ["Measured: bulk modulus 62 GPa (tugtupite)."], "structure": {"cell": {"a": 8.623, "c": 8.869}, "sites": [["Na", "8g", 0.1543, 0.3015, 0.0677], ["Be", "2a", 0, 0, 0], ["Al", "2b", 0, 0, 0.5], ["Si", "8g", 0.0141, 0.2464, 0.7541], ["O", "8g", 0.0385, 0.8474, 0.8992], ["O", "8g", 0.0783, 0.1476, 0.6125], ["O", "8g", 0.1329, 0.6508, 0.6909], ["Cl", "2c", 0, 0.5, 0.25]], "relaxed_in": "r²SCAN", "starting_structure": "a measured one from the Crystallography Open Database"}, "ground_state": {"method": "r²SCAN", "program": "dft", "energy_above_hull_meV_per_atom": 0, "band_gap_eV": 5.34, "magnetic_order": "none"}, "notes_on_the_results": {"notes": ["With 2% less and more volume (steps of 0.02 in ln V), and the shape and atoms relaxed, the pressure changes by +1.29 and −1.19 GPa, which is a bulk modulus of 61.9 GPa. Each 1% of volume changes a by 0.36% and c by 0.28%.", "The r²SCAN gap changes by +78 meV when squeezed and by −76 meV when stretched, so dE/d ln V is −3.85 eV and dE/dP is 62.1 meV per GPa.", "The least direct gap changes by +73 meV when squeezed and by −71 meV when stretched, so its dE/d ln V is −3.60 eV and its dE/dP is 58.1 meV per GPa.", "The remaining notes are on the crystal's structure and ground state.", "Learned potentials relaxed some other structures of this formula and put them higher, and DFT didn't calculate them, so one may still be lower."]}, "run_times": {"this_property": ["r²SCAN relaxation in a fixed cell, 5 runs (23 atoms, 108 k-points): from 12 s (2 steps) to 22 s (5 steps) on 16 vCPUs (AMD EPYC), summing to 87 s.", "r²SCAN single point with band energies, 3 runs (23 atoms, 3×3×3 k-mesh, bands at 14 k-points): 15 to 20 s each on 4 vCPUs (AMD EPYC), summing to 52 s.", "Together these used 27 vCPU-minutes."]}}